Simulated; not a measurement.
{"material": "I4/mmm XeF₂(110) on R-3m Ba₃As₂O₈(01-15)", "family": "junctions of semiconductors and insulators", "design": {"substrate": "Ba3As2O8", "film": "XeF2", "fit": 1}, "method": "One abrupt interface between two stoichiometric slabs in vacuum, at 0 K, with the film strained to the substrate. Indices are on the axes of each space group's standard setting. Each crystal was relaxed beforehand in r²SCAN+rVV10 in VASP. The learned potential PET-MAD ranked its faces and endings, and with D3 chose the arrangement, and but for magnetic metals and some other magnets set the film's thinning and inner displacements and each slab's far face, which DFT holds as they are. r²SCAN+rVV10 in our DFT code (PAW, 480 eV, dipole correction) relaxed up to 6 Å on each side of the interface, and the same atoms of each slab alone, for up to three pairs of endings. The values are those of the pair with the highest work of separation less the cost of its two cuts, which is the potential's less what the bare slabs gain in DFT. Band edges are those of the unstrained bulk crystals in HSE06, plus any spin–orbit shift from r²SCAN in VASP, lined up by the atoms' potentials in each slab's middle, and followed to the interface along any field there.", "check_against_measurements": {"summary": "The valence offsets were compared with published measurements on 103 pairs, whatever face was measured, and the conduction offsets on 40, many of them derived from measured gaps. They were 0.91 and 0.93 eV off (root mean square). Half of the valence offsets were within 0.38 eV, but 19 missed by over 1 eV, and the worst by 3.9 eV. Sorted afterwards, those with a face that is said to be made neutral by a partly filled plane, or with a warning of a field, did no better than predicting no change, and those with a gap of over 6 eV were about 1.2 eV off. The work and the dipole are unchecked. About a fifth of the library was added after this comparison: most of its magnets, ordered alloys and semimetals, every crystal of over 24 atoms, and those with Pr, Nd or a noble gas.", "properties": {"valence offset": {"bar": "missed, with a mean error in a change of 0.92 eV, against a bar of 0.35 and 1.76 for predicting no change", "least_change_taken_as_resolved": "0.95 eV"}, "conduction offset": {"bar": "missed, with a mean error in a change of 0.70 eV, against a bar of 0.35 and 1.42 for predicting no change", "least_change_taken_as_resolved": "0.95 eV"}}}, "known_limit": "Our DFT code often warns that a k-mesh, which is shifted off Γ, lacks the crystal's symmetry. For 107 bulk crystals with that warning, the HSE06 gaps were within 0.1 eV of VASP's. Its effect on the slabs is untested.", "warnings": ["Nothing tests how far the two crystals would react in time, or whether this interface could be grown. Other faces, endings or oxygen contents can give very different values."], "caution": "Some of these results are doubtful; see the notes after them.", "substrate": {"formula": "Ba3As2O8", "space_group": "R-3m", "lattice_lengths_A": [5.752, 5.752, 21.204], "face": "(01-15)", "cells_in_the_ending": 1, "outer_planes_before_relaxing": "O₃, O at 0.7 Å, Ba₃As₂ at 1.2 Å, O at 1.7 Å", "on_the_relaxed_bare_face": "each element's outermost atom lies at a depth of 0.0 Å for O, 1.0 Å for As and 1.0 Å for Ba", "hse06_gap_eV": 6.27, "r2scan_rvv10_gap_without_spin_orbit_coupling_eV": 5.1, "spin_orbit_coupling_included": true, "bare_ionisation_energy_eV": 7.74, "bare_electron_affinity_eV": 1.47}, "film": {"formula": "XeF2", "space_group": "I4/mmm", "lattice_lengths_A": [4.113, 4.113, 7.028], "face": "(110)", "cells_in_the_ending": 1, "outer_planes_before_relaxing": "XeF₂, XeF₂ at 2.9 Å", "on_the_relaxed_bare_face": "each element's outermost atom lies at a depth of 0.0 Å for F and 0.0 Å for Xe", "note": "The lattice lengths are the unstrained crystal's, and the bare levels the strained film's.", "hse06_gap_eV": 3.88, "r2scan_rvv10_gap_without_spin_orbit_coupling_eV": 2.94, "spin_orbit_coupling_included": true, "bare_ionisation_energy_eV": 7.85, "bare_electron_affinity_eV": 3.97}, "fit": "3 cells of XeF₂(110) on 1 of Ba₃As₂O₈(01-15), with [1-10] along [2-1-10], in 62.7 Å² and 141 atoms; the film is strained by +3.4% and −1.1% in the plane and −0.3% along its normal", "values": {"valence_offset_eV": -0.62, "conduction_offset_eV": -3.01, "work_of_separation_J_per_m2": 0.35, "shortest_distance_across_A": 2.75, "interface_dipole_eV": -0.51, "alignment": "staggered (type II), with the lower conduction edge in XeF₂ and the higher valence edge in Ba₃As₂O₈"}, "standard_errors": {}, "definitions": {"valence_offset_eV": "The film's valence edge less the substrate's.", "conduction_offset_eV": "The film's conduction edge less the substrate's.", "work_of_separation_J_per_m2": "The energy to part the interface into two relaxed slabs, with the film still strained.", "shortest_distance_across_A": "The shortest distance between an atom of the substrate and one of the film.", "interface_dipole_eV": "How far joining raises the film's levels against the substrate's, from where a common vacuum level puts them."}, "search": ["the learned potential PET-MAD, with D3's dispersion, relaxed 32 placings, and has a work of separation of 0.52 J/m² for this one", "Ba₃As₂O₈ ends, before relaxing and in one cell of its face, in O₃, O at 0.7 Å, Ba₃As₂ at 1.2 Å, O at 1.7 Å", "XeF₂ ends, before relaxing and in one cell of its face, in XeF₂, XeF₂ at 2.9 Å"], "other_endings": [], "bonding": "shortest distance across 2.75 Å (F–O, the film's atom first); contacts within 1.17 times their covalent radii and 0.7 Å of both atoms' shortest: F–Ba 4.8 per nm² at 2.94–3.00 Å, Xe–Ba 1.6 per nm² at 3.54 Å", "structure": {"cell_A": [[5.752, 0.0, 0.0], [-2.876, 10.903, 0.0], [0.0, 0.0, 53.76]], "symbols": "O O O O As Ba Ba Ba As O O O O O O O O As Ba Ba Ba As O O O O O O O O As Ba Ba Ba As O O O O O O O O As Ba Ba Ba As O O O O O O O O As Ba Ba Ba As O O O O O O O O As Ba Ba Ba As O O O O Xe F F Xe F F Xe F F Xe F F Xe F F Xe F F Xe F F Xe F F Xe F F Xe F F Xe F F Xe F F Xe F F Xe F F Xe F F Xe F F Xe F F Xe F F Xe F F Xe F F Xe F F", "substrate_atoms": 78, "positions_from_the_learned_potential_A": [[0.49, 1.59, 7.45], [1.4, 5.03, 7.59], [4.27, 4.9, 7.73], [2.94, 9.75, 8.09], [-0.02, 5.18, 8.48], [0.03, 9.5, 8.73], [2.68, 2.91, 8.48], [2.88, 7.0, 8.64], [0.12, 0.47, 8.62], [-0.05, 6.86, 8.93], [4.38, 0.8, 9.41], [1.39, 0.63, 9.77], [0.13, 4.24, 9.89], [2.89, 5.57, 10.73], [-1.47, 8.68, 10.8], [1.5, 8.69, 10.76], [2.88, 2.83, 11.26], [2.89, 8.91, 11.72], [-0.01, 2.38, 11.66], [0.0, 6.6, 11.78], [2.87, 0.06, 11.98], [2.88, 4.4, 11.93], [2.85, 10.5, 12.32], [1.49, 4.59, 12.9], [4.26, 4.59, 12.9], [2.88, 7.81, 13.0], [0.0, 9.25, 13.88], [4.26, 1.57, 13.98], [1.49, 1.57, 13.98], [0.0, 6.55, 14.57], [2.88, 1.8, 14.94], [2.88, 6.14, 14.96], [2.88, 10.43, 15.05], [0.0, 3.81, 15.14], [0.0, 8.15, 15.17], [2.88, 3.4, 15.54], [-1.39, 8.38, 16.13], [1.39, 8.38, 16.13], [2.88, 0.7, 16.23], [0.0, 2.14, 17.11], [1.39, 5.36, 17.21], [-1.39, 5.36, 17.21], [2.88, 10.35, 17.8], [0.0, 5.59, 18.17], [0.0, 9.93, 18.19], [2.88, 3.32, 18.28], [2.88, 7.6, 18.37], [0.0, 1.04, 18.4], [0.0, 7.19, 18.77], [4.36, 1.27, 19.36], [1.39, 1.27, 19.36], [-0.0, 4.5, 19.46], [2.88, 5.93, 20.34], [-1.49, 9.15, 20.44], [1.49, 9.15, 20.44], [2.87, 3.27, 21.02], [2.88, 9.36, 21.4], [-0.02, 2.87, 21.45], [-0.01, 7.15, 21.6], [2.88, 0.52, 21.62], [2.87, 4.86, 21.64], [0.0, 0.06, 22.0], [1.47, 5.1, 22.57], [4.26, 5.07, 22.59], [2.88, 8.25, 22.66], [-0.03, 9.59, 23.41], [4.21, 2.0, 23.73], [1.44, 2.19, 23.56], [0.03, 6.98, 24.38], [2.78, 2.31, 24.62], [2.84, 6.75, 24.83], [-2.79, 10.88, 24.66], [-0.08, 4.28, 24.88], [-0.0, 8.65, 24.82], [2.91, 3.93, 25.16], [-1.45, 8.85, 25.65], [1.41, 8.9, 25.69], [2.48, 1.19, 25.82], [2.18, 3.77, 46.26], [2.18, 1.75, 46.31], [-0.7, 9.43, 46.25], [2.18, 0.14, 43.26], [-0.69, 9.01, 43.26], [2.18, 2.17, 43.29], [2.18, 3.78, 40.28], [2.22, 1.75, 40.28], [-0.74, 9.45, 40.27], [2.18, 0.15, 37.38], [-0.66, 9.02, 37.38], [2.13, 2.18, 37.37], [2.18, 3.78, 34.48], [2.22, 1.75, 34.48], [-0.74, 9.45, 34.47], [2.17, 0.16, 31.58], [-0.75, 9.04, 31.55], [2.16, 2.2, 31.57], [-0.02, 0.51, 28.15], [3.32, 2.16, 29.08], [0.48, 9.09, 29.05], [5.06, 0.14, 46.26], [2.18, 9.02, 46.31], [2.18, 5.8, 46.25], [2.18, 7.41, 43.26], [2.18, 5.38, 43.26], [2.18, 9.44, 43.29], [5.05, 0.15, 40.28], [2.22, 9.02, 40.28], [2.13, 5.82, 40.27], [2.18, 7.42, 37.38], [2.22, 5.38, 37.38], [2.13, 9.45, 37.37], [5.05, 0.15, 34.48], [2.22, 9.02, 34.48], [2.13, 5.82, 34.47], [2.17, 7.5, 31.38], [2.21, 5.48, 30.96], [2.11, 9.48, 31.7], [-0.41, 7.54, 28.17], [-2.49, 9.75, 29.17], [1.43, 5.22, 27.11], [-0.69, 7.41, 46.26], [-0.7, 5.38, 46.31], [5.05, 2.16, 46.25], [-0.69, 3.77, 43.26], [5.06, 1.74, 43.26], [-0.69, 5.8, 43.29], [-0.7, 7.42, 40.28], [-0.66, 5.38, 40.28], [5.01, 2.18, 40.27], [-0.7, 3.78, 37.38], [5.1, 1.75, 37.38], [-0.74, 5.82, 37.37], [-0.7, 7.42, 34.48], [-0.66, 5.38, 34.48], [5.01, 2.18, 34.47], [-0.68, 3.78, 31.39], [5.08, 1.75, 31.34], [-0.68, 5.81, 31.33], [2.4, 3.67, 28.15], [-1.32, 5.97, 27.08], [-0.36, 2.19, 26.89]], "relaxed_positions_A": [[0.49, 1.59, 7.45], [1.4, 5.03, 7.59], [4.27, 4.9, 7.73], [2.94, 9.75, 8.09], [-0.02, 5.18, 8.48], [0.03, 9.5, 8.73], [2.68, 2.91, 8.48], [2.88, 7.0, 8.64], [0.12, 0.47, 8.62], [-0.05, 6.86, 8.93], [4.38, 0.8, 9.41], [1.39, 0.63, 9.77], [0.13, 4.24, 9.89], [2.89, 5.57, 10.73], [-1.47, 8.68, 10.8], [1.5, 8.69, 10.76], [2.88, 2.83, 11.26], [2.89, 8.91, 11.72], [-0.01, 2.38, 11.66], [0.0, 6.6, 11.78], [2.87, 0.06, 11.98], [2.88, 4.4, 11.93], [2.85, 10.5, 12.32], [1.49, 4.59, 12.9], [4.26, 4.59, 12.9], [2.88, 7.81, 13.0], [0.0, 9.25, 13.88], [4.26, 1.57, 13.98], [1.49, 1.57, 13.98], [0.0, 6.55, 14.57], [2.88, 1.8, 14.94], [2.88, 6.14, 14.96], [2.88, 10.43, 15.05], [0.0, 3.81, 15.14], [0.0, 8.15, 15.17], [2.88, 3.4, 15.54], [-1.39, 8.38, 16.13], [1.39, 8.38, 16.13], [2.88, 0.7, 16.23], [0.0, 2.14, 17.11], [1.39, 5.36, 17.21], [-1.39, 5.36, 17.21], [2.88, 10.35, 17.8], [0.0, 5.59, 18.17], [0.0, 9.93, 18.19], [2.88, 3.32, 18.28], [2.88, 7.6, 18.37], [0.0, 1.04, 18.4], [0.0, 7.19, 18.77], [4.36, 1.27, 19.36], [1.39, 1.27, 19.36], [0.0, 4.5, 19.46], [2.88, 5.93, 20.34], [-1.49, 9.15, 20.44], [1.49, 9.15, 20.44], [2.88, 3.26, 21.04], [2.88, 9.38, 21.38], [-0.01, 2.84, 21.39], [-0.01, 7.14, 21.55], [2.88, 0.51, 21.6], [2.86, 4.85, 21.64], [0.0, 0.07, 21.97], [1.47, 5.09, 22.58], [4.25, 5.08, 22.59], [2.87, 8.29, 22.67], [-0.03, 9.59, 23.42], [4.22, 2.01, 23.75], [1.44, 2.16, 23.59], [0.03, 6.96, 24.38], [2.79, 2.3, 24.64], [2.85, 6.73, 24.76], [-2.8, 10.81, 24.6], [-0.06, 4.25, 24.76], [0.0, 8.63, 24.82], [2.87, 3.92, 25.18], [-1.44, 8.82, 25.66], [1.42, 8.88, 25.69], [2.55, 1.18, 25.85], [2.19, 3.77, 46.2], [2.18, 1.75, 46.25], [-0.69, 9.43, 46.19], [2.19, 0.14, 43.2], [-0.69, 9.01, 43.21], [2.19, 2.17, 43.23], [2.18, 3.78, 40.22], [2.23, 1.75, 40.22], [-0.74, 9.45, 40.22], [2.18, 0.15, 37.32], [-0.65, 9.02, 37.32], [2.14, 2.18, 37.32], [2.18, 3.78, 34.42], [2.23, 1.75, 34.42], [-0.74, 9.45, 34.42], [2.16, 0.15, 31.56], [-0.76, 9.05, 31.58], [2.16, 2.18, 31.59], [0.02, 0.51, 28.09], [3.37, 2.2, 29.11], [0.53, 9.01, 29.13], [5.06, 0.14, 46.2], [2.18, 9.02, 46.25], [2.18, 5.8, 46.19], [2.19, 7.41, 43.2], [2.19, 5.38, 43.21], [2.19, 9.44, 43.23], [5.06, 0.15, 40.22], [2.23, 9.02, 40.22], [2.14, 5.82, 40.22], [2.18, 7.42, 37.32], [2.23, 5.38, 37.32], [2.14, 9.45, 37.32], [5.06, 0.15, 34.42], [2.23, 9.02, 34.42], [2.14, 5.82, 34.42], [2.17, 7.48, 31.43], [2.21, 5.47, 31.19], [2.11, 9.47, 31.65], [-0.4, 7.53, 28.2], [-2.44, 9.79, 29.13], [1.41, 5.17, 27.14], [-0.69, 7.41, 46.2], [-0.69, 5.38, 46.25], [5.06, 2.17, 46.19], [-0.69, 3.77, 43.2], [5.07, 1.74, 43.21], [-0.69, 5.8, 43.23], [-0.69, 7.42, 40.22], [-0.65, 5.38, 40.22], [5.01, 2.18, 40.22], [-0.69, 3.78, 37.32], [5.1, 1.75, 37.32], [-0.74, 5.82, 37.32], [-0.69, 7.42, 34.42], [-0.65, 5.38, 34.42], [5.01, 2.18, 34.42], [-0.69, 3.79, 31.43], [5.08, 1.78, 31.42], [-0.68, 5.8, 31.41], [2.44, 3.66, 28.11], [-1.36, 6.01, 27.15], [-0.33, 2.17, 26.9]], "largest_force_eV_per_A": 0.055}, "notes_on_the_results": {"warnings": ["The joined cell has rearranged, moving an atom of F in XeF₂ by 1.8 Å, and another search could end elsewhere.", "XeF₂ relaxed to a volume 9% under that of the measured structure from which it started."]}, "run_times": ["structure search with the learned potential PET-MAD and D3 (141 atoms): 441 s on 16 vCPUs (Intel Xeon).", "r²SCAN+rVV10 potentials and edges of a bulk crystal in our DFT code, 2 runs (3 to 13 atoms): 5 to 8 s each on 16 vCPUs (AMD EPYC).", "HSE06 band edges of a bulk crystal in our DFT code, 2 runs (3 to 13 atoms): 7 to 15 s each on 16 vCPUs (AMD EPYC).", "r²SCAN+rVV10 relaxation of a slab in our DFT code, 3 runs (63 to 141 atoms): 150 to 719 s each on 16 vCPUs (Intel Xeon).", "r²SCAN+rVV10 single point of a slab in our DFT code, 3 runs (63 to 141 atoms): 27 to 216 s each on 16 vCPUs (Intel Xeon)."]}